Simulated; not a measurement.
{"fragment": "CH3", "formula": "CH3", "covered_by": "O*, 16 in the cell, or 12.9 a nm²", "face": "tetragonal WSi₂(112)", "about": "Part of a network of reactions for the thermal atomic layer deposition of WSi2 on itself. The slab was cut from the crystal at rev-vdW-DF2's lattice (a = 3.226, c = 7.858 Å), and is 8.4 Å thick, with its lowest 57% of atoms held and Si outermost. In rev-vdW-DF2 it had the lowest surface energy of 19 endings of 9 low-index faces that aren't polar, each in its smallest cell, at chemical potentials midway between those of the film's equilibria with its two neighbouring solids. In rev-vdW-DF2's tests of this slab with Cl, CO and an adatom, a finer k-mesh than the energies' moved an energy of adsorption by up to 0.005 eV (0.3%), a wider cell (where the site was the same) by 0.04 eV (2.4%), and more held layers by 0.09 eV (5.5%), where the percentages are of those energies' mean size. Its outer atoms shift off their symmetric places, in patterns that lie within 0.02 eV a cell of one another. The film is taken to be this form of the crystal, though it may grow in another, or be amorphous.", "method": "Plane-wave PAW DFT in our DFT code. rev-vdW-DF2 made the structures and vibrations, from starts that learned potentials proposed, and r²SCAN+rVV10, optB88-vdW and RPBE are single points on those structures. optB88-vdW is close kin to rev-vdW-DF2, so their agreement shows little. RPBE has no dispersion, so it binds large fragments too weakly, to the slab and to each other. A star marks what is adsorbed. Energies are electronic, with no zero-point energy unless they say so. PET-MAD ran with D3 dispersion. The slab is W24Si60, with its lowest 48 atoms held, in a cell of 1.24 nm² by 25 Å, with a dipole correction. Its k-mesh is 2×2 shifted for structures and 3×3 for energies, which are extrapolated from a Gaussian smearing of 0.2 eV. Each energy had a search for lower electronic states. rev-vdW-DF2's also tested for a magnet, and the other methods have spin only where it found one. In a bond or a structure the slab's atoms are marked (s) and the layer's (l), and z is from the slab's highest atom under the layer alone. Atoms count as bonded within 1.22 times the sum of their covalent radii plus 0.1 Å, and hollows of different stacking aren't told apart. Wavenumbers are with the slab held still, so by the reduced mass the stretch of a bond to one of its atoms is too low, by up to about half where that atom is much the lighter. The layer is held still too, so the stretch of a heavy atom's bond to one of its light atoms can be several times too low. The layer's copies are spectators, and whatever the equation names is added to them. Every structure has that same count, which stay whole on the slab but are arranged anew, and its energy is taken against the layer alone, as its own search arranged it, which needn't be the lowest way. What is added can squeeze the spectators into the rest of a small cell, which can cost more than on a wide face at this coverage. Only a metal atom that is added, bare or in a complex, may bond to spectators, and not if one of its ligands is their like. Any other bond to one counts as another species, and so as another step. Whether such a layer would form, or last at a process's temperature, isn't tested here.", "the_layer_alone_in_rev-vdW-DF2": {"copies_by_their_bonds": {"O to 2 Si": 12, "O to 2 Si and 1 W": 3, "O to 1 Si and 1 W": 1}, "copies_under_a_slab_atom": 3, "it_rebuilds_the_face": "It moves atoms of the slab by up to about 1.7 Å."}, "known_errors": ["Against 9 binding energies of H, O and small molecules on Ru, Rh and Ir, derived from measurements, the mean absolute error was 0.33 eV (29% of the mean size) in rev-vdW-DF2, 0.49 (43%) in r²SCAN+rVV10, 0.33 (29%) in optB88-vdW and 0.29 (25%) in RPBE. In rev-vdW-DF2, all of them were too strong. RPBE's error is mostly that of NH₃ and two alkanes, which it binds too weakly or not at all. In rev-vdW-DF2, 7 differences between them of over 0.2 eV (0.61 on average) were 25% off, and 100% had the right sign. So rev-vdW-DF2 missed our pass mark (0.2 eV and 25%, with differences under 50% off and 85% right in sign). Trends between faces are barely tested. No measured case had a halogen, a precursor or a large ligand, or was on Mo or a compound.", "That check is of clean faces. Among spectators only two values were checked, water's binding among O on Ru and CO's barrier to burning among O on Rh (with 0.44 of a layer, against the measured 0.5), and the mean absolute error was 0.18 eV (20% of the mean size) in rev-vdW-DF2, 0.33 (37%) in r²SCAN+rVV10, 0.18 (21%) in optB88-vdW and 0.27 (30%) in RPBE. These are too few for a pass.", "A lower arrangement may exist. A fragment that is no step's reactant has seldom had such a start.", "Of 161 random states and tops on covered faces, a search twice as long from another seed found one lower by over 0.1 eV for 29 (18%), by 1.12 eV at most, and only a higher one for 25. It found one for 1 of the 2 that had none.", "In 14 random cases with no spin in the narrower cells, VASP's r²SCAN+rVV10 gave the saddles' heights over their two ends within 0.008 eV of this program's on average (1.0% of their mean size), and 0.04 eV at worst."], "search": "The learned potential PET-MAD relaxed 124 starts, and then 64 changes to the lowest. Some were set aside, as it bonded to a spectator (14 starts); one of the slab's atoms left its site (5 starts). Another learned potential relaxed the lowest again. DFT relaxed 3 of the proposed structures.", "reaction": "CH3(g) → CH3*", "its_energy_eV": {"covered": {"rev-vdW-DF2": -2.53, "r²SCAN+rVV10": -2.42, "optB88-vdW": -2.62, "RPBE": -1.96, "range": "0.66 eV, 28% of their mean size (0.20 eV without RPBE)", "signs": "agree"}, "clean": {"rev-vdW-DF2": -2.9, "r²SCAN+rVV10": -2.87, "optB88-vdW": -2.87, "RPBE": -2.54}}, "rise_from_the_clean_face_eV": {"rev-vdW-DF2": 0.36, "r²SCAN+rVV10": 0.45, "optB88-vdW": 0.25, "RPBE": 0.58, "range": "0.33 eV, 80% of their mean size (0.20 eV without RPBE)", "signs": "agree"}, "in_rev-vdW-DF2": {"bonded": "C to 1 Si", "bonded_on_the_clean_face": "C to 1 Si", "bonds_to_the_slab_Å": {"C1–Si(s)": [1.87]}, "own_bonds_Å": {"C1–H2": 1.1, "C1–H3": 1.1, "C1–H4": 1.1}, "bader_charge_e": -0.63, "bader_charges_e": {"C1": -0.71, "H2": 0.04, "H3": 0.01, "H4": 0.04}, "work_function_eV": {"the_layer_alone": 5.9, "with_it": 5.81}, "to_the_nearest_spectators_Å": ["H3–O(l) 2.67", "C1–O(l) 2.78", "H2–O(l) 2.89"], "structure_Å": "C1 0.00 0.00 1.75; H2 0.00 1.02 2.17; H3 1.04 -0.32 1.61; H4 -0.47 -0.67 2.49; Si(s) -0.99 -0.07 0.17; O(l) 1.29 -2.78 0.59; O(l) -2.59 0.06 0.74; O(l) 0.71 3.42 0.72"}, "notes_on_the_results": {"doubts": ["CH3*, with the layer, moves an atom of the slab by about 1.69 Å, so it doesn't simply lie on the face as that was cut."]}, "run_times": ["a search for a fragment's layers with the learned potential PET-MAD (113 atoms): 4,256 s on 16 vCPUs (AMD EPYC).", "anneals by molecular dynamics, and relaxations with a learned potential, and not DFT (100 atoms): 118 s on one shared H100.", "relaxations with a learned potential, and not DFT, 2 runs (100 to 104 atoms): 2 s each on one shared H100.", "rev-vdW-DF2 relaxation of a slab in our DFT code, 6 runs (100 to 104 atoms): 106 to 285 s each on 16 vCPUs (AMD EPYC, Intel Xeon).", "rev-vdW-DF2 single point on a slab in our DFT code, with a search for lower electronic states, 3 runs (100 to 104 atoms): 46 to 418 s each on 16 vCPUs (AMD EPYC, Intel Xeon).", "a search for a fragment's poses with the learned potential PET-MAD (88 atoms): 124 s on 16 vCPUs (AMD EPYC).", "a search for a fragment's poses among spectators with the learned potential PET-MAD (104 atoms): 1,541 s on 16 vCPUs (Intel Xeon).", "r²SCAN+rVV10 single point on a slab in our DFT code, with a search for lower electronic states, 2 runs (100 to 104 atoms): 146 to 154 s each on 16 vCPUs (AMD EPYC).", "optB88-vdW single point on a slab in our DFT code, with a search for lower electronic states, 2 runs (100 to 104 atoms): 52 to 60 s each on 16 vCPUs (AMD EPYC).", "RPBE single point on a slab in our DFT code, with a search for lower electronic states, 2 runs (100 to 104 atoms): 37 to 41 s each on 16 vCPUs (AMD EPYC).", "rev-vdW-DF2 force constants of an adsorbate by finite differences in our DFT code (104 atoms): 337 s on 16 vCPUs (AMD EPYC)."]}